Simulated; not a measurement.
{"material": "amorphous C₄₀Si₃₁H₂₉ at 1.736 g/cm³", "nominal_atomic_percent": {"C": 40.0, "H": 29.0, "Si": 31.0}, "how_its_cells_were_made": "Learned potentials (NEPs) cooled 6 melts of about 124 atoms (starting temperature 3400 to 4000 K) at 7.4 to 35 K/ps, at the stated density. Of several coolings of each, the amorphous one of lowest energy was annealed by the learned potential PET-MAD. The amorphous ones were 6 from the NEP fitted to PBEsol. VASP, in r²SCAN+rVV10 without spin, then relaxed each glass's atoms at 0 K. Springs hindered gas molecules from forming while it was hot. The density is an input. So fast a quench leaves far more dangling bonds than a real film has, and the composition may really crystallise or unmix.", "cell": "Number 2 of 6. One cell's values scatter about the glass's.", "atoms_in_the_cell": {"C": 49, "H": 36, "Si": 38}, "structure": {"method": "A learned potential's quench, last relaxed in r²SCAN+rVV10 by our DFT code.", "cubic_cell_side_angstrom": 11.741, "positions_angstrom": {"C": [[1.36, 8.26, 5.87], [5.18, 1.63, 10.97], [6.54, 1.3, 8.2], [2.09, 2.08, 4.49], [2.15, 7.61, 1.6], [10.06, 3.34, 6.9], [2.61, 8.48, 9.77], [11.12, 3.5, 10.66], [0.72, 6.29, 11.07], [4.82, 3.9, 9.06], [11.07, 2.18, 4.24], [4.57, 3.55, 3.7], [2.41, 3.94, 11.15], [3.7, 9.6, 5.16], [3.96, 6.37, 10.99], [3.16, 1.54, 8.68], [11.15, 6.92, 2.14], [6.6, 4.08, 6.52], [2.44, 10.65, 7.59], [0.61, 4.41, 5.51], [9.19, 4.68, 4.62], [4.93, 1.38, 5.96], [4.81, 6.56, 7.78], [0.7, 11.05, 5.01], [2.87, 11.2, 11.03], [1.41, 4.48, 8.36], [3.54, 3.93, 6.52], [11.63, 8.47, 8.54], [3.1, 6.18, 4.49], [11.68, 6.82, 3.63], [3.99, 10.62, 8.03], [0.38, 1.48, 7.18], [10.64, 6.76, 6.44], [0.09, 0.52, 0.55], [10.18, 8.19, 5.98], [9.5, 1.19, 9.53], [9.68, 3.61, 8.05], [8.09, 1.73, 5.32], [4.14, 7.7, 6.99], [11.08, 3.77, 0.47], [1.79, 5.92, 7.71], [7.43, 7.02, 5.97], [1.26, 4.64, 2.47], [2.24, 2.46, 11.52], [0.54, 11.35, 9.37], [11.59, 10.25, 4.26], [0.08, 9.3, 11.64], [9.51, 10.9, 7.78], [7.71, 3.5, 10.33]], "H": [[7.55, 4.57, 10.17], [7.66, 7.11, 7.04], [7.63, 3.35, 11.42], [2.06, 4.1, 1.96], [4.08, 10.07, 4.26], [9.99, 7.53, 10.59], [5.21, 2.23, 0.15], [3.9, 3.43, 2.84], [2.39, 4.52, 0.33], [9.97, 6.29, 7.17], [5.14, 0.55, 5.27], [2.35, 1.4, 3.65], [7.65, 1.62, 4.31], [6.2, 9.62, 6.64], [5.66, 6.91, 8.38], [6.39, 7.31, 5.86], [5.54, 3.12, 3.44], [10.78, 0.23, 0.66], [8.48, 0.74, 5.58], [10.08, 7.09, 2.07], [10.75, 1.57, 3.38], [8.72, 7.75, 3.66], [10.81, 9.71, 0.05], [2.64, 2.29, 0.81], [5.7, 0.69, 11.21], [3.34, 11.03, 0.28], [10.78, 10.67, 3.66], [9.01, 4.73, 3.54], [7.99, 9.58, 5.0], [0.52, 0.45, 1.56], [5.15, 9.67, 10.47], [7.5, 10.96, 9.68], [2.99, 8.23, 1.94], [9.64, 0.73, 10.52], [10.17, 3.44, 0.98], [4.78, 7.04, 10.74]], "Si": [[4.84, 5.39, 4.05], [3.35, 1.25, 10.55], [8.55, 8.21, 5.07], [3.11, 3.33, 8.23], [10.79, 0.31, 8.47], [0.93, 10.99, 11.15], [11.44, 7.85, 10.43], [1.31, 9.65, 8.8], [9.57, 2.89, 5.11], [3.81, 9.95, 9.87], [6.63, 2.21, 6.47], [0.46, 8.56, 1.69], [2.0, 10.06, 5.89], [1.68, 0.53, 8.18], [0.88, 4.64, 10.16], [10.93, 5.63, 4.98], [2.38, 7.2, 11.45], [7.55, 5.21, 5.53], [1.79, 6.32, 3.1], [3.14, 7.8, 5.43], [8.13, 0.14, 8.69], [0.06, 5.42, 1.1], [2.29, 5.2, 5.97], [0.59, 1.13, 5.3], [4.68, 0.68, 7.74], [0.38, 2.26, 11.71], [0.82, 3.4, 3.95], [0.53, 7.25, 7.24], [11.67, 8.44, 4.67], [0.34, 3.4, 7.12], [10.26, 9.33, 7.46], [6.13, 2.56, 9.59], [4.72, 9.44, 6.76], [3.16, 7.08, 8.5], [5.1, 4.76, 7.37], [3.97, 4.72, 10.46], [9.48, 3.01, 9.8], [3.77, 2.65, 5.19]]}}, "density": {"method": "It's an input.", "g_per_cm3": 1.74}, "pressure": {"method": "The static pressure at that density, in r²SCAN+rVV10 by our DFT code.", "known_error": "It was within 1.5 GPa of VASP's in 19 films. It depends on the quench, and isn't a prediction of a deposited film's stress.", "gpa": -4.6}, "thermal_conductivity": {"method": "Calculated by the harmonic theory of Allen and Feldman, in r²SCAN+rVV10 without spin, by our plane-wave PAW DFT code. That relaxed the cell's atoms again at its volume, to 0.003 eV/Å, and found its force constants by perturbation theory, at 500 eV and the k-point (¼, ¼, ¼). They were interpolated to 4×4×4 wavevectors, with the long-ranged forces of the Born charges. A mode's diffusivity sums its couplings to the others by the heat flux, and we gave that sum's delta function a Gaussian's standard deviation of 1.8 meV, which is four spacings of the lower half of the modes. The modes have Bose–Einstein statistics, and the structure is frozen at every temperature. Anharmonicity, the long free paths of sound waves, any electrons' heat and a film's interfaces are left out.", "known_error": "It failed its check, and can read far too low. For 17 films of silicon nitride, silicon and carbon at room temperature, it gave a median 0.7 of the measured value, and 0.4 to 1.0 for eight in ten. It told them apart no better than one constant does. Hydrogenated silicon came out at a third of the measured value, and a bulk diamond-like carbon at under a tenth. Three carbon films read 0.8 to 1.5 at room temperature, and 0.4 to 0.9 at 100 K.", "cautions": ["Some of these results are doubtful; see the notes after them."], "at_300_k_w_per_m_k": 0.581, "along_x_y_and_z_at_300_k_w_per_m_k": [0.516, 0.811, 0.416], "by_temperature_w_per_m_k": {"100 K": 0.254, "150 K": 0.377, "200 K": 0.466, "250 K": 0.532, "300 K": 0.581, "400 K": 0.644, "500 K": 0.681, "600 K": 0.703}, "notes_on_the_results": {"cautions": ["In this cell, halving or doubling the Gaussian changes the value at 100 K by 13%."]}}, "dielectric_response": {"method": "Perturbation theory in r²SCAN+rVV10 by our DFT code, on a shifted 2×2×2 mesh, with the ions' part from the harmonic modes at Γ. One soft mode can dominate that part in a cell.", "known_error": "These weren't checked against measurements, and defect levels in a quenched cell's gap can inflate them. In 16 cells the electronic constant was a median 7% above that of a method in VASP, and the static one 11%.", "electronic_dielectric_constant": 4.84, "static_dielectric_constant": 7.16, "mean_born_charges_e": {"C": -1.64, "H": -0.07, "Si": 2.19}}, "notes_on_the_results": {"remarks": ["The cells that count have small voids, as 3% of their volume lies over 2.5 Å from any atom."]}, "run_times": ["r²SCAN+rVV10 relaxation, perturbation theory with a field and Allen–Feldman sums in our DFT code (123 atoms): 926 s on 16 vCPUs (AMD EPYC)."]}